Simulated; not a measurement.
{"formula": "C8H10CdK2N2", "space_group": "C2/c", "property": "Seebeck coefficient against doping and temperature", "of": {"carriers": "electrons"}, "method": {"name": "Boltzmann equation at a constant relaxation time, on HSE06's bands with spin–orbit coupling, as our own script fitted them to its levels and r²SCAN's", "program": "The DFT code and BoltzTraP2 26.3.1", "known_error": "In our only tests with gaps over 1 eV in r²SCAN, on three oxides and TiCoSb, whose gaps reach 2.2 eV, it fell short of all 14 measured coefficients, typically by a third."}, "notes": ["BoltzTraP2 interpolated the bands from 80 k-points that symmetry leaves distinct, and misses further points near the edges by about 2 meV.", "Each mass is that of one parabolic band with as many electrons and the same conductivity or Seebeck coefficient.", "The values without an axis are for grains of all orientations side by side. In so low a symmetry the axes are the conductivity's principal ones, which are found anew at each doping and temperature.", "While one sign of carrier conducts, the coefficient depends on how the relaxation time changes with energy, and not on its length. The second set of values has scattering in proportion to the density of states, which in doped crystals missed measurements by more, nearly always falling short, and sometimes had the wrong sign.", "The highest power factor is sought among the dopings of 10¹⁷ to 10²¹ per cm³ that give the coefficient the carriers' own sign, and leave the Fermi level within 0.5 eV of the gap.", "Doping only moves the Fermi level in the static crystal's bands, which is crude at 10²¹ per cm³. Phonon drag and polarons are left out, and whether the crystal can be so doped or so heated isn't calculated.", "The remaining notes are on the crystal's structure and ground state.", "The gap in r²SCAN+rVV10 is typically 20 to 30% too narrow, by our tests."], "caution": "The crystal's structure or ground state is in some doubt; see the notes after the results.", "structure": {"cell": {"a": 14.864, "b": 12.372, "c": 7.214, "beta": 111.24}, "sites": [["K", "4c", 0.25, 0.25, 0], ["K", "4e", 0, 0.1158, 0.25], ["Cd", "4e", 0, 0.8198, 0.25], ["C", "8f", 0.0851, 0.2726, 0.6036], ["C", "8f", 0.1069, 0.0805, 0.9813], ["C", "8f", 0.137, 0.3076, 0.5188], ["C", "8f", 0.1671, 0.0255, 0.1066], ["N", "8f", 0.117, 0.4185, 0.0348], ["H", "8f", 0.0577, 0.387, 0.0539], ["H", "8f", 0.1002, 0.4173, 0.8848], ["H", "8f", 0.1187, 0.4982, 0.0711], ["H", "8f", 0.1819, 0.3382, 0.4436], ["H", "8f", 0.2186, 0.0229, 0.7182]], "relaxed_in": "r²SCAN+rVV10", "starting_structure": "a measured one from the Crystallography Open Database"}, "values": {"net_doping_per_cm3": [1e+18, 1e+19, 1e+20, 1e+21], "seebeck_coefficient_microvolt_per_K": {"300 K": [-663, -465, -268, -78], "600 K": [-730, -532, -334, -141], "900 K": [-774, -575, -377, -184]}, "seebeck_coefficient_with_scattering_by_density_of_states_microvolt_per_K": {"300 K": [-601, -404, -212, -44], "600 K": [-693, -495, -298, -113], "900 K": [-747, -549, -351, -163]}, "seebeck_coefficient_by_axis_microvolt_per_K": {"best conducting": {"300 K": [-664, -465, -268, -75], "600 K": [-718, -520, -321, -121], "900 K": [-750, -552, -353, -154]}, "second": {"300 K": [-660, -462, -266, -90], "600 K": [-746, -548, -351, -165], "900 K": [-798, -600, -402, -224]}, "third": {"300 K": [-667, -469, -271, -84], "600 K": [-769, -570, -374, -197], "900 K": [-828, -629, -432, -228]}}, "conductivity_over_relaxation_time_1e18_per_ohm_m_s": {"300 K": [0.0087, 0.087, 0.84, 5.8], "600 K": [0.0051, 0.051, 0.5, 4.0], "900 K": [0.0036, 0.036, 0.36, 3.1]}, "conductivity_over_relaxation_time_by_axis_1e18_per_ohm_m_s": {"best conducting": {"300 K": [0.018, 0.18, 1.8, 12], "600 K": [0.01, 0.1, 1.0, 7.7], "900 K": [0.0068, 0.068, 0.67, 5.5]}, "second": {"300 K": [0.0044, 0.044, 0.42, 2.9], "600 K": [0.0027, 0.027, 0.27, 2.3], "900 K": [0.0022, 0.021, 0.21, 2.0]}, "third": {"300 K": [0.0033, 0.033, 0.32, 2.1], "600 K": [0.0022, 0.022, 0.22, 1.9], "900 K": [0.002, 0.02, 0.2, 1.9]}}, "fermi_level_above_the_conduction_band_bottom_eV": {"300 K": [-0.14, -0.08, -0.02, 0.06], "600 K": [-0.35, -0.23, -0.1, 0.03], "900 K": [-0.57, -0.39, -0.21, -0.01]}, "conductivity_mass_in_electron_masses": {"300 K": [3.2, 3.3, 3.4, 4.9], "600 K": [5.5, 5.6, 5.7, 7.1], "900 K": [7.7, 7.7, 7.9, 9.1]}, "seebeck_mass_in_electron_masses": {"300 K": [3.7, 3.7, 3.7, 2.7], "600 K": [3.1, 3.1, 3.1, 2.8], "900 K": [2.9, 2.9, 2.9, 2.8]}, "highest_power_factor_over_relaxation_time_1e10_W_per_m_K2_s": {"300 K": 7.2, "600 K": 8.8, "900 K": 10}, "doping_at_that_power_factor_per_cm3": {"300 K": 3e+20, "600 K": 5e+20, "900 K": 9e+20}, "seebeck_coefficient_at_that_power_factor_microvolt_per_K": {"300 K": -188, "600 K": -191, "900 K": -190}, "gap_of_these_bands_eV": 6.16}, "ground_state": {"method": "r²SCAN+rVV10", "program": "dft", "energy_above_hull_meV_per_atom": 421, "magnetic_order": "none"}, "notes_on_the_results": {"notes": ["The bands are r²SCAN's, corrected by a fit to HSE06's own levels at 46 k-points. Near the edges the fit misses a point that is left out of it by about 9 meV, on average.", "The bands have a gap of 6.16 eV, against a gap of 5.26 eV in r²SCAN with spin–orbit coupling.", "Within 0.3 eV of their bottom, the conduction bands have minima at the zone-boundary point k = (1, 0, 0) (one valley), at the zone-boundary point k = (0, 0, 0.5) (one valley, 0.10 eV higher), at a point near k = (0.29, 0, 0.07) (2 valleys, 0.12 eV higher), at the zone-boundary point k = (0.5, 0.5, 0) (one valley, 0.20 eV higher) and further off at other points. Here k is in the reciprocal axes of the conventional cell. Near the conduction band's bottom the fit misses one of HSE06's own levels by 52 meV, so a valley there may be only the fit's, and the electrons' masses and coefficients may be well off. Valleys with a barrier of under 15 meV between them count as one.", "The remaining notes are on the crystal's structure and ground state.", "Its volume ends 7% smaller than in the measured structure from which it began."]}, "run_times": {"this_property": ["r²SCAN single point, 2 runs (46 atoms): 7 s (18 k-points) and 15 s (75 k-points) on 16 vCPUs (AMD EPYC).", "r²SCAN single point with band energies, 2 runs (46 atoms, 18 k-points): 14 s (bands at 25 k-points) and 22 s (bands at 65 k-points) on 16 vCPUs (AMD EPYC).", "r²SCAN+SOC single point with band energies, 5 runs (46 atoms, 18 k-points): from 24 s (bands at 3 k-points) to 92 s (bands at 24 k-points) on 16 vCPUs (Intel Xeon), summing to 4.7 min.", "Gaussian-process model of a hybrid's correction to the bands, 4 runs: 1 to 2 s each on 4 vCPUs (Intel Xeon), summing to 6 s.", "HSE06+SOC single point with band energies, 6 runs (46 atoms, 9 k-points, light settings): from 2.2 min (bands at 6 k-points) to 3.5 min (bands at 9 k-points) on 32 vCPUs (Intel Xeon), summing to 16 min.", "BoltzTraP2, band interpolation and Boltzmann transport (46 atoms, 31 bands, 80 irreducible k-points): 4 s on 4 vCPUs (Intel Xeon).", "BoltzTraP2, band interpolation and search for valleys (46 atoms, 31 bands, 80 irreducible k-points): 2 s on 4 vCPUs (Intel Xeon).", "Together these used 9.8 vCPU-hours."]}}